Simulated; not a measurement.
{"formula": "Hf5Ti2In5", "space_group": "C2/m", "property": "orbital make-up of the electronic states", "method": {"name": "r²SCAN, with Löwdin's projections of the states", "program": "our DFT code", "known_error": "In our tests on 61 crystals, our DFT code and VASP agreed within 0.05 eV on a centre and 1 point on a share nine times in ten, but another choice of orbitals often changes a share by 10 to 60% of itself, and typically moves a centre by 0.1 eV, or by 0.3 for an early metal's d and 0.7 for a metal's p."}, "notes": ["Our DFT code projects the states on free atoms' orbitals, made orthogonal by Löwdin's method, and our own script averages over energy, so counts and shares are approximate.", "A shell's centre is the mean energy of the middle 80% of its filled states, over all its element's atoms, and its marks are the means around their 10% and 90% points. Its count includes its share of the bonds, so a formally empty shell has one too.", "Energies are from the Fermi level, and states are counted down to −17 eV. A shell may have gaps between its marks, so its centre is a mean and needn't be a level. Weight in a distant band can pull a mark far out, and the centre too.", "Densities of states are of both spins, and are converged to about 5%, except beside narrow peaks and in dips. Those at the Fermi level are averaged over about 0.1 eV, so beside a steep edge they take in its tail.", "The rest of the states lies in shells that aren't named, such as most elements' outer s, or in no orbital, as between the atoms. Most metals' empty p shells aren't projected on, so their neighbours' counts and shares take in part of that weight.", "These states are calculated without spin–orbit coupling, which would split Hf 5d and In 5p."], "caution": "The crystal's structure or ground state is in some doubt; see the notes after the results.", "structure": {"cell": {"a": 15.337, "b": 3.268, "c": 11.095, "beta": 114.76}, "sites": [["Hf", "2a", 0, 0, 0], ["Hf", "4i", 0.1735, 0, 0.5179], ["Hf", "4i", 0.2201, 0, 0.2253], ["Ti", "4i", 0.1087, 0, 0.7372], ["In", "2d", 0, 0.5, 0.5], ["In", "4i", 0.3403, 0, 0.0294], ["In", "4i", 0.4387, 0, 0.7397]], "relaxed_in": "r²SCAN", "starting_structure": "a calculated one from the Alexandria database"}, "values": {"filled_shells": {"Hf 5d": {"electrons_per_atom": 3.1, "centre_eV": -1.87, "lower_mark_eV": -4.7, "upper_mark_eV": -0.5}, "Ti 3d": {"electrons_per_atom": 2.9, "centre_eV": -1.38, "lower_mark_eV": -3.7, "upper_mark_eV": -0.3}, "In 5s": {"electrons_per_atom": 1.1, "centre_eV": -6.27, "lower_mark_eV": -8.8, "upper_mark_eV": -2.7}, "In 5p": {"electrons_per_atom": 2.3, "centre_eV": -3.16, "lower_mark_eV": -7.0, "upper_mark_eV": -0.9}}, "states_at_the_fermi_level_per_eV_per_atom": 0.48, "mean_states_per_eV_per_atom_in_ranges_from_the_fermi_level": {"−1.5 to 0 eV": 0.77, "−0.3 to 0 eV": 0.53, "0 to 0.3 eV": 0.51, "0 to 1.5 eV": 0.95}, "shares_at_the_fermi_level_percent": {"Hf 5d": 48, "Ti 3d": 31, "In 5p": 14, "In 5s": 1, "the rest": 5}, "states_at_the_fermi_level_per_eV_per_atom_of_its_element": {"Hf 5d": 0.55, "Ti 3d": 0.9, "In 5s": 0.017, "In 5p": 0.16}}, "ground_state": {"method": "r²SCAN", "program": "our DFT code", "energy_above_hull_meV_per_atom": 51, "magnetic_order": "antiferromagnetic"}, "notes_on_the_results": {"notes": ["Within 1.5 eV of the Fermi level the density of states, per eV and atom and averaged over about 0.1 eV, is highest (1.26) at +1.10 eV. Within 1.5 eV of the Fermi level it is lowest (0.46) at +0.10 eV.", "The remaining notes are on the crystal's structure and ground state.", "Only some starts reach its moments, and DFT often gives such a metal moments that the real one lacks, so this one's may not be real."]}, "run_times": {"this_property": ["Our DFT code, r²SCAN single point with density of states (24 atoms, 120 k-points, 693-point k-mesh for the density of states, spin-polarised): 8.7 min on 16 vCPUs (AMD EPYC)."]}}